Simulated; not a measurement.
{"formula": "YCr2SiC", "space_group": "Cmcm", "property": "orbital make-up of the electronic states", "method": {"name": "r²SCAN, with Löwdin's projections of the states", "program": "our DFT code", "known_error": "In our tests on 61 crystals, our DFT code and VASP agreed within 0.05 eV on a centre and 1 point on a share nine times in ten, but another choice of orbitals often changes a share by 10 to 60% of itself, and typically moves a centre by 0.1 eV, or by 0.3 for an early metal's d and 0.7 for a metal's p."}, "notes": ["Our DFT code projects the states on free atoms' orbitals, made orthogonal by Löwdin's method, and our own script averages over energy, so counts and shares are approximate.", "A shell's centre is the mean energy of the middle 80% of its filled states, over all its element's atoms, and its marks are the means around their 10% and 90% points. Its count includes its share of the bonds, so a formally empty shell has one too.", "Energies are from the Fermi level, and states are counted down to −17 eV. A shell may have gaps between its marks, so its centre is a mean and needn't be a level. Weight in a distant band can pull a mark far out, and the centre too.", "Densities of states are of both spins, and are converged to about 5%, except beside narrow peaks and in dips. Those at the Fermi level are averaged over about 0.1 eV, so beside a steep edge they take in its tail.", "The rest of the states lies in shells that aren't named, such as most elements' outer s, or in no orbital, as between the atoms. Most metals' empty p shells aren't projected on, so their neighbours' counts and shares take in part of that weight.", "The d shell of Y is wide enough to take in part of the neighbours' states, so its weight in the filled states and at the Fermi level can be too high.", "The remaining notes are on the crystal's structure and ground state.", "r²SCAN puts the magnetic metals Cr, Fe and Co too low in energy beside many of their compounds, so one that has been made can seem unstable, most of all where that element is among its competing phases.", "r²SCAN can give a metal moments that are too large, or that the real one lacks, and can choose the wrong order."], "structure": {"cell": {"a": 3.842, "b": 10.769, "c": 7.176}, "sites": [["Y", "4c", 0, 0.4602, 0.25], ["Cr", "8f", 0, 0.1687, 0.0642], ["Si", "4c", 0, 0.7369, 0.25], ["C", "4a", 0, 0, 0]], "relaxed_in": "r²SCAN", "starting_structure": "a calculated one, made by putting other elements into a structure from the Materials Project or the Crystallography Open Database and relaxing it with the learned potential PET-OMat"}, "values": {"filled_shells": {"Y 4d": {"electrons_per_atom": 2.0, "centre_eV": null, "lower_mark_eV": null, "upper_mark_eV": -0.6}, "Cr 3d": {"electrons_per_atom": 5.0, "centre_eV": -2.4, "lower_mark_eV": -4.7, "upper_mark_eV": -0.8}, "Si 3p": {"electrons_per_atom": 3.1, "centre_eV": -3.21, "lower_mark_eV": -4.9, "upper_mark_eV": -1.0}, "C 2p": {"electrons_per_atom": 3.2, "centre_eV": -3.25, "lower_mark_eV": -4.6, "upper_mark_eV": -1.8}}, "states_at_the_fermi_level_per_eV_per_atom": 0.41, "mean_states_per_eV_per_atom_in_ranges_from_the_fermi_level": {"−1.5 to 0 eV": 0.55, "−0.3 to 0 eV": 0.33, "0 to 0.3 eV": 0.48, "0 to 1.5 eV": 0.62}, "shares_at_the_fermi_level_percent": {"Cr 3d": 60, "Y 4d": 16, "Si 3p": 11, "C 2p": 5, "the rest": 7}, "states_at_the_fermi_level_per_eV_per_atom_of_its_element": {"Y 4d": 0.33, "Cr 3d": 0.62, "Si 3p": 0.23, "C 2p": 0.11}}, "ground_state": {"method": "r²SCAN", "program": "our DFT code", "energy_above_hull_meV_per_atom": 1, "magnetic_order": "antiferromagnetic"}, "notes_on_the_results": {"notes": ["Part of Y 4d lies far down, among the s bands, which pull its lower mark down to −9.1 eV, and can pull its centre too, which comes out at −3.11 eV, so neither is given as a value.", "Within 1.5 eV of the Fermi level the density of states, per eV and atom and averaged over about 0.1 eV, is highest (0.96) at +1.45 eV. Within 1.5 eV of the Fermi level it is lowest (0.31) at −0.20 eV."]}, "run_times": {"this_property": ["Our DFT code, r²SCAN single point with density of states (20 atoms, 180 k-points, 918-point k-mesh for the density of states, spin-polarised): 56 s on 16 vCPUs (AMD EPYC)."]}}